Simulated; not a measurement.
{"formula": "Fe2TiGa", "space_group": "Fm-3m", "property": "magnetic moments under pressure", "method": {"name": "r²SCAN, from cells of slightly less and more volume with the shape and atoms relaxed, at 0 K", "program": "dft", "known_error": "In our tests of r²SCAN on three strongly magnetic metals, the net moment's fall with pressure was within 12% of the measured one in two of them, but three times too small in YFe₂, and in 29 crystals whose d ln m/d ln V was 1 or more, another meta-GGA found no magnetic order in half, and typically differed by a factor of two in the rest."}, "notes": ["The remaining notes are on the crystal's structure and ground state.", "r²SCAN puts the magnetic metals Cr, Fe and Co too low in energy beside many of their compounds, so one that has been made can seem unstable, most of all where that element is among its competing phases.", "r²SCAN can give a metal moments that are too large, or that the real one lacks, and can choose the wrong order."], "caution": "Some of these results are doubtful; see the notes after them.", "structure": {"cell": {"a": 5.962}, "sites": [["Fe", "8c", 0.25, 0.25, 0.25], ["Ti", "4a", 0, 0, 0], ["Ga", "4b", 0.5, 0.5, 0.5]], "relaxed_in": "r²SCAN", "starting_structure": "a measured one from the Crystallography Open Database"}, "values": {"log_moment_slope_with_log_volume": 1.44, "hydrostatic_bulk_modulus_GPa": 119}, "ground_state": {"method": "r²SCAN", "program": "dft", "energy_above_hull_meV_per_atom": 103, "magnetic_order": "ferrimagnetic"}, "notes_on_the_results": {"notes": ["With 2% less and more volume (steps of 0.02 in ln V), and the shape and atoms relaxed, in the same magnetic order, the pressure changes by +2.45 and −2.33 GPa, which is a bulk modulus of 119 GPa.", "The integral of the spin density's size, which is 1.66 μB per atom, changes by −3.03% when squeezed and by +2.74% when stretched, so d ln m/d ln V is 1.44. The net moment changes by −0.133 and +0.114 μB per formula unit.", "Its elastic constants didn't settle whether the structure is mechanically stable, and these results are for it with its symmetry kept.", "The remaining notes are on the crystal's structure and ground state.", "Its volume ends 6% larger than in the measured structure from which it began, which is beyond the usual error."]}, "run_times": {"this_property": ["r²SCAN relaxation in a fixed cell, 3 runs (4 atoms, 16×16×16 k-mesh, spin-polarised, 1 step): 15 to 25 s each on 16 vCPUs (AMD EPYC), summing to 59 s."]}}